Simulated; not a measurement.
{"formula": "In2TeSe4", "space_group": "I4/m", "property": "shifts of the vibrations at Γ with pressure", "method": {"name": "harmonic modes at Γ, from force constants by displacements in r²SCAN+rVV10, in cells with 2% less and more volume, with the shape and atoms relaxed", "program": "The DFT code, with our own scripts for the modes and their slopes", "known_error": "In our tests on 14 insulators without moments, half of 62 measured slopes, all under 10 cm⁻¹ per GPa, were met within 0.4, and nine in ten within 1.1."}, "notes": ["A Grüneisen parameter is −d ln ν/d ln V, and a slope is that times the frequency over the bulk modulus, both at zero pressure and 0 K.", "In our tests, two codes' Grüneisen parameters differed by up to 0.15 for lines above 170 cm⁻¹, and mostly by up to 0.4 for those from 90 to 150, and none under 90 was compared. For a line near 90 cm⁻¹ that pressure softens fast, they were −5.9 and −4.4.", "Polar modes are taken at their transverse frequencies.", "The values leave out spin–orbit coupling.", "The remaining notes are on the crystal's structure and ground state.", "The gap in r²SCAN+rVV10 is typically 20 to 30% too narrow, by our tests."], "structure": {"cell": {"a": 7.566, "c": 6.965}, "sites": [["In", "4d", 0, 0.5, 0.25], ["Te", "2a", 0, 0, 0], ["Se", "8h", 0.1891, 0.3236, 0]], "relaxed_in": "r²SCAN+rVV10", "starting_structure": "a calculated one from the Alexandria database"}, "values": {"highest_mode_slope_cm-1_per_GPa": 4.4, "highest_mode_gruneisen_parameter": 0.45, "least_gruneisen_parameter_of_modes_from_50_cm-1": -0.5, "modes": [{"frequency_cm-1": 52, "symmetry": "Eg", "allowed_in": "Raman", "gruneisen_parameter": -0.5, "slope_cm-1_per_GPa": -1.1, "kinetic_energy_and_motion": "In 70%, Se 30%"}, {"frequency_cm-1": 78, "symmetry": "Eu", "allowed_in": "infrared", "gruneisen_parameter": 0.1, "slope_cm-1_per_GPa": 0.4, "kinetic_energy_and_motion": "Se 42%, Te 29%, In 29%"}, {"frequency_cm-1": 97, "symmetry": "Au", "allowed_in": "infrared", "gruneisen_parameter": 0.4, "slope_cm-1_per_GPa": 1.4, "kinetic_energy_and_motion": "Te 79%, In 17%"}, {"frequency_cm-1": 111, "symmetry": "Bg", "allowed_in": "Raman", "gruneisen_parameter": 0.3, "slope_cm-1_per_GPa": 1.3, "kinetic_energy_and_motion": "Se 64%, In 36%"}, {"frequency_cm-1": 113, "symmetry": "Eu", "allowed_in": "infrared", "gruneisen_parameter": 1.4, "slope_cm-1_per_GPa": 6.5, "kinetic_energy_and_motion": "Se 51%, Te 48%"}, {"frequency_cm-1": 132, "symmetry": "Ag", "allowed_in": "Raman", "gruneisen_parameter": 1.1, "slope_cm-1_per_GPa": 5.7, "kinetic_energy_and_motion": "Se 100%"}, {"frequency_cm-1": 140, "symmetry": "Bg", "allowed_in": "Raman", "gruneisen_parameter": 0.3, "slope_cm-1_per_GPa": 1.6, "kinetic_energy_and_motion": "Se 79%, In 21%"}, {"frequency_cm-1": 156, "symmetry": "Bu", "allowed_in": "neither Raman nor infrared", "gruneisen_parameter": 0.2, "slope_cm-1_per_GPa": 1.4, "kinetic_energy_and_motion": "Se 100%"}, {"frequency_cm-1": 179, "symmetry": "Eg", "allowed_in": "Raman", "gruneisen_parameter": 0.6, "slope_cm-1_per_GPa": 4.3, "kinetic_energy_and_motion": "Se 70%, In 30%; stretches In–Se"}, {"frequency_cm-1": 185, "symmetry": "Ag", "allowed_in": "Raman", "gruneisen_parameter": 0.19, "slope_cm-1_per_GPa": 1.4, "kinetic_energy_and_motion": "Se 100%; stretches In–Se"}, {"frequency_cm-1": 194, "symmetry": "Au", "allowed_in": "infrared", "gruneisen_parameter": 0.22, "slope_cm-1_per_GPa": 1.7, "kinetic_energy_and_motion": "In 49%, Se 48%; stretches In–Se"}, {"frequency_cm-1": 196, "symmetry": "Eu", "allowed_in": "infrared", "gruneisen_parameter": 0.59, "slope_cm-1_per_GPa": 4.7, "kinetic_energy_and_motion": "Se 60%, In 36%; stretches In–Se"}, {"frequency_cm-1": 243, "symmetry": "Bg", "allowed_in": "Raman", "gruneisen_parameter": 0.45, "slope_cm-1_per_GPa": 4.4, "kinetic_energy_and_motion": "Se 57%, In 43%; stretches In–Se"}], "bulk_modulus_GPa": 25, "percent_change_of_axes_for_1_percent_of_volume": {"a": 0.4, "c": 0.19}}, "ground_state": {"method": "r²SCAN+rVV10", "program": "dft", "energy_above_hull_meV_per_atom": 0, "magnetic_order": "none"}, "notes_on_the_results": {"notes": ["A separate calculation of its harmonic spectrum, by frozen waves, found no imaginary mode at its own wavevectors."]}, "run_times": {"this_property": ["r²SCAN+rVV10 relaxation in a fixed cell, 7 runs (7 atoms, 192 k-points): from 6 s (1 step) to 11 s (4 steps) on 16 vCPUs, summing to 59 s.", "r²SCAN+rVV10 finite-difference Γ-point phonons with their ground state, 3 runs (7 atoms, 72 k-points): 19 to 30 s each on 16 vCPUs, summing to 75 s.", "Together these used 36 vCPU-minutes."]}}